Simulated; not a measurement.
{"formula": "UIr", "space_group": "Cmcm", "property": "altermagnetism and spin splitting", "method": {"name": "r²SCAN", "program": "dft", "known_error": "Its classing of a given order agreed with a second analysis for all 137 antiferromagnets in our tests, so it is as sure as the calculated order and structure."}, "notes": ["The values leave out spin–orbit coupling.", "The remaining notes are on the crystal's structure and ground state.", "A partly filled 5f shell has several states in r²SCAN, and a calculation can end in one that is up to 0.1 eV per atom above the lowest, with another gap and another ranking of the magnetic orders. In our tests, r²SCAN's volumes for metals with moments on uranium ran from 4% too small to 7% too large.", "The moments on uranium are the spins alone, without the orbital moment, which opposes the spin and is usually as large or larger. The real moments on uranium, and their order, may be quite different, and in many such metals they vanish.", "DFT can miss strong correlation in the 5f bands of uranium, so the real states at the Fermi level may be quite different.", "r²SCAN can give a metal moments that are too large, or that the real one lacks, and can choose the wrong order."], "caution": "The crystal's structure or ground state is in some doubt; see the notes after the results.", "structure": {"cell": {"a": 3.835, "b": 10.896, "c": 4.059}, "sites": [["U", "4c", 0, 0.1355, 0.25], ["Ir", "4c", 0, 0.4022, 0.25]], "relaxed_in": "r²SCAN", "starting_structure": "a calculated one from the Materials Project"}, "values": {"is_altermagnet": false, "largest_spin_moment_within_a_sphere_μB": 1.85, "best_other_order_less_best_altermagnet_meV_per_magnetic_atom": -35}, "measured": ["Measured on UIr (monoclinic, P21): ordered moment 0.6 μB (for U)."], "ground_state": {"method": "r²SCAN", "program": "dft", "energy_above_hull_meV_per_atom": 0, "magnetic_order": "antiferromagnetic", "kind_of_order_is_decided_in_this_method": false}, "notes_on_the_results": {"notes": ["In the calculated order, spins are parallel out to 3.58 Å, and opposed in all of the U–U pairs at 3.75 Å and in none at 3.84 Å. The real crystal's pattern can be another.", "It isn't an altermagnet, since a translation takes one spin's atoms to the other's, which makes the two spins' bands the same at every k-point. Of the orders that were searched, the best altermagnet lies 35 meV per U higher. That compares the best order of each sort on the structure and k-points of the search's rougher runs, and so leaves out what each gains by relaxing.", "The remaining notes are on the crystal's structure and ground state.", "The crystal's relaxation began in space group P2_1 with 16 atoms in the primitive cell, and ended within 0.03 Å of the higher symmetry of space group Cmcm.", "The magnetic order is undecided, since the lowest states are too close to rank with confidence."]}}